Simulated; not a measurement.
{"formula": "K3AgMn2Br9", "space_group": "P-3m1", "property": "band gap", "method": {"name": "HSE06, without phonons or spin–orbit coupling", "program": "dft", "known_error": "In our tests HSE06 and r²SCAN disagreed on which magnets are half-metals, as on Co₂MnSi and Co₂FeSi, and we have no test of one spin's gap against measurement."}, "notes": ["HSE06 exaggerates a metal's splitting of the spins, and can make a half-metal of one that really has no such gap, or no moments.", "The calculation keeps the crystal's symmetry, so it could miss a gap that needs orbitals or charges to order, or atoms to pair.", "The remaining notes are on the crystal's structure and ground state.", "r²SCAN+U+rVV10 can choose the wrong magnetic order, or give one to a crystal that really has none."], "caution": "The crystal's structure or ground state is in some doubt; see the notes after the results.", "values": {"band_gap_eV": 0.0, "gap_of_one_spin_eV": 4.63, "sizes_of_the_largest_moments_within_atomic_spheres_μB": {"Mn": 4.38, "Ag": 0.13}}, "structure": {"cell": {"a": 7.483, "c": 9.182}, "sites": [["K", "1a", 0, 0, 0], ["K", "2d", "1/3", "2/3", 0.3426], ["Ag", "1b", 0, 0, 0.5], ["Mn", "2d", "1/3", "2/3", 0.8327], ["Br", "3e", 0.5, 0, 0], ["Br", "6i", 0.1697, 0.8303, 0.6725]], "relaxed_in": "r²SCAN+U+rVV10 (U = 1.7 eV on Mn)", "starting_structure": "a calculated one from the Alexandria database"}, "ground_state": {"method": "r²SCAN+U+rVV10", "program": "dft", "energy_above_hull_meV_per_atom": 48, "band_gap_eV": 0.0, "magnetic_order": "ferromagnetic"}, "notes_on_the_results": {"notes": ["It is a half-metal in HSE06: the minority spin has a gap of 4.63 eV, with the Fermi level about 1.0 eV above the gap's lower edge.", "In r²SCAN+U+rVV10 it is a half-metal too.", "The remaining notes are on the crystal's structure and ground state.", "The Mn ions lie on a symmetry axis and, by a rough count from the net moment, may have their d level partly filled, and no run started from a Jahn–Teller distortion that alternates from ion to ion. So r²SCAN+U+rVV10 could have missed a gap that needs such a distortion, or an order of the orbitals or charges.", "The ground state's Fermi level lies about 0.6 eV below a gap of about 1.8 eV, with 1 hole between them for every 15 atoms.", "The crystal comes out as a metal with its U, which suits insulators: a U favours moments, and an order of charges or orbitals that would open a gap can be missed."]}, "run_times": {"this_property": ["HSE06 single point with band energies (15 atoms, 36 k-points, bands at 4 k-points, spin-polarised): 1.9 min on 16 vCPUs (Intel Xeon).", "HSE06 single point with band energies (15 atoms, 36 k-points, bands at 4 k-points, spin-polarised): 85 s on 32 vCPUs (Intel Xeon).", "PBEsol+U single point, 2 runs (15 atoms, 9 k-points, spin-polarised): 8 to 10 s each on 4 vCPUs (AMD EPYC).", "PBEsol+U search for the lowest filling of the orbitals (15 atoms, 9 k-points, spin-polarised, light settings): 7 s on 4 vCPUs (AMD EPYC).", "Together these used 78 vCPU-minutes."]}}